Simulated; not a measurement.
{"material": "amorphous SiO₂/largely crystalline HfO₂ with an oxide layer of 50% Ge and 50% Ti", "family": "dipole layers between amorphous silica and largely crystalline hafnia", "design": {"dopant": "Ge", "codopant": "Ti", "share": 50}, "added_cations_1e14_per_cm2": {"Ge": 3.63, "Ti": 3.63}, "method": "Learned potentials made this structure. NEP89 quenched the two films, and PET-MAD relaxed them, and then, with every mass set to 25 u, melted the middle of the stack at 5000 K, held it at 3200 K for 4.5 ps, cooled it to 1400 K in 9 ps and then to 100 K, and relaxed it. r²SCAN at 500 eV (PAW, Γ point, dipole correction) then relaxed it for up to 12 steps, towards 0.12 eV/Å. Atoms tagged 0 stayed where the potentials put them, and those tagged 2 moved as one body. The undoped stacks' and crystalline oxides' values were calculated beforehand in the DFT code, with the same PAW files. A threshold shift is the vacuum step of a blank, which is the same stack with a layer of HfO₂, less this stack's.", "check_against_measurements": "This method missed its check: for six elements, differences between mean shifts were 0.32 V off, where 0.25 was allowed and predicting no change gives 0.44. That supports a large change's direction, and not its size. The other quantities are unchecked. No measured shift was compared for Ge. Measured with Ti alone, in other stacks: about +0.25 V for 1 nm of its oxide (Maeng et al., Applied Physics Letters 96, 082905, 2010).", "limits": "There is no silicon channel, gate metal or fixed charge, and the layer was put at the interface by hand. The potentials have no explicit long-range electrostatics. PET-MAD's energies favour large dipoles more than r²SCAN's do, so it probably exaggerates differences between layers. The slab's free faces can set its gap. The melt's height is fixed by an assumed volume for each oxide, which the added thickness mostly repeats.", "note": "This is one small glass. Its step scatters from glass to glass by 0.6 to 1.2 V, depending on the layer, so only the mean of many is a prediction. A state's shares are as the DFT code divides it among the atoms, and another division would give other shares.", "zero_of_the_shifts": "The blank only adds HfO₂ to HfO₂, which should shift nothing, yet its vacuum step lies 0.26 ± 0.05 V from that of the stack with no layer, for an unknown cause. So the zero of these shifts is unsure by about that much, and those from the blank were mostly more negative than the measured ones. This layer's mean shift is negative from the blank and positive from the stack with no layer, so the calculation doesn't show which way it moves a threshold.", "threshold_shift_of_all_cells_V": {"mean": -0.12, "standard_error": 0.07, "cells": 124, "mean_from_the_stack_with_no_layer": 0.134}, "r2SCAN": {"vacuum_step_hafnia_less_silica_eV": -1.288, "slab_gap_eV": 3.515, "highest_filled_state_shares": {"O": 0.96, "Si": 0.0, "Hf": 0.04, "Ge": 0.0, "Ti": 0.0}, "lowest_empty_state_shares": {"O": 0.22, "Si": 0.0, "Hf": 0.04, "Ge": 0.03, "Ti": 0.71}, "threshold_shift_V": 0.404, "largest_force_left_eV_per_angstrom": 0.106, "dopants": {"Ge": {"effective_coordination_number": 3.98, "oxygen_bond_angstrom": 1.748, "share_of_its_oxygens_on_Si": 0.0, "share_of_its_oxygens_on_Hf": 0.6}, "Ti": {"effective_coordination_number": 3.89, "oxygen_bond_angstrom": 1.836, "share_of_its_oxygens_on_Si": 0.14, "share_of_its_oxygens_on_Hf": 0.43}}, "Si_O_Si_bridges": 45, "oxygens_on_one_Si": 6, "O_O_bonds": 0}, "structure_from_the_learned_potentials": {"cell_angstrom": [10.5, 10.5, 29.0], "elements": "O Si O O O O Si O O O Si O O Si O O Si Si Si O O Si O O O Si Si O Si O O O Si O O Si Si O O Si O Si O Si O O O O Si Si O O Si O O Si O O Si O O O O O O O Si O O O Si O O O Hf O O O O O Hf O O Hf O O Hf O O O Hf O O O Hf O O O Hf O Hf O O O O O O O O O O O Hf O O Hf Hf Hf O O Hf O O Hf Hf Hf Hf Hf Hf Hf O O O Hf Hf Hf O O O O O O Hf O O O O Ge O O Ti O Ge O O O O Ge O O O Ge Ti Ti O Ti O O", "tags": "010010001011001101110100101100110100100110001000000100100001011101101111112212221112112212212112212111222112122222112122222121222111111121111212111111111111111111111111", "positions_angstrom": [[7.891, 5.193, 6.328], [9.271, 1.822, 10.377], [6.822, 0.282, 8.058], [1.609, 0.13, 8.009], [0.962, 4.143, 9.651], [0.536, 1.276, 5.887], [8.693, 3.921, 6.993], [8.406, 7.182, 8.03], [3.593, 9.217, 11.921], [0.491, 7.145, 7.922], [9.897, 4.481, 9.81], [7.757, 1.741, 9.875], [2.058, 3.404, 5.379], [9.74, 7.282, 8.968], [9.768, 6.088, 10.09], [7.075, 8.9, 9.923], [4.563, 2.6, 8.267], [2.336, 8.402, 11.278], [2.864, 6.358, 13.295], [9.468, 3.355, 10.94], [5.439, 8.671, 7.762], [9.946, 9.475, 11.116], [3.94, 5.146, 5.24], [1.858, 6.798, 5.649], [3.672, 2.93, 9.606], [4.308, 0.776, 5.938], [5.531, 6.226, 11.497], [1.008, 9.315, 11.498], [6.03, 9.64, 8.912], [7.02, 7.79, 5.856], [6.244, 9.873, 12.199], [4.353, 1.18, 12.163], [7.302, 1.797, 8.324], [9.841, 8.743, 9.663], [4.41, 7.724, 5.494], [0.564, 7.515, 6.326], [7.198, 8.726, 11.543], [9.622, 7.086, 5.698], [4.414, 2.258, 5.19], [2.519, 4.028, 10.142], [9.628, 0.567, 11.312], [1.221, 1.483, 8.811], [6.127, 2.892, 8.365], [3.434, 6.524, 5.976], [1.267, 1.472, 13.441], [3.928, 3.719, 7.312], [5.436, 10.142, 5.581], [4.317, 1.161, 7.53], [8.194, 6.815, 6.449], [3.628, 3.622, 5.724], [8.135, 2.38, 7.04], [1.988, 7.074, 12.136], [0.884, 2.815, 6.308], [3.536, 6.479, 7.586], [10.108, 1.589, 9.004], [1.424, 10.497, 6.387], [8.848, 4.271, 8.553], [2.868, 0.084, 5.65], [5.616, 8.594, 6.145], [3.012, 5.481, 9.87], [0.703, 9.109, 6.068], [6.592, 7.329, 12.024], [2.495, 3.732, 11.725], [4.929, 10.291, 9.923], [10.112, 3.799, 6.219], [1.788, 1.35, 10.301], [3.646, 6.753, 9.189], [1.507, 2.741, 7.824], [5.095, 6.74, 9.987], [8.756, 8.794, 12.002], [4.8, 10.271, 11.564], [2.765, 8.025, 9.741], [6.646, 10.498, 20.133], [7.281, 6.146, 16.972], [10.166, 0.646, 22.281], [8.418, 10.03, 21.994], [8.575, 1.871, 18.981], [6.666, 9.708, 23.806], [8.417, 7.306, 21.802], [8.413, 2.057, 21.795], [6.251, 9.756, 16.27], [8.743, 2.666, 16.478], [7.732, 10.485, 17.554], [4.915, 8.561, 23.383], [3.789, 2.313, 15.654], [4.309, 6.141, 12.575], [1.414, 8.562, 23.387], [1.414, 4.784, 21.997], [2.113, 5.118, 14.054], [4.915, 10.031, 21.991], [8.414, 3.308, 23.381], [3.076, 5.558, 20.209], [8.416, 4.782, 21.994], [2.386, 7.136, 17.157], [8.516, 10.146, 19.331], [3.166, 2.015, 23.75], [3.17, 7.266, 23.759], [9.82, 7.134, 16.502], [6.665, 5.895, 22.285], [3.84, 5.021, 16.169], [6.913, 1.968, 17.698], [6.798, 5.445, 20.111], [4.913, 4.783, 21.995], [6.662, 7.267, 23.754], [6.664, 2.016, 23.748], [0.686, 6.871, 19.16], [1.056, 4.484, 16.823], [4.911, 7.308, 21.799], [3.249, 0.596, 20.129], [4.913, 2.057, 21.794], [10.161, 2.014, 23.753], [1.414, 10.032, 21.994], [3.164, 0.646, 22.279], [1.412, 7.31, 21.804], [10.485, 9.406, 18.254], [8.146, 3.531, 20.142], [8.416, 8.56, 23.385], [2.756, 8.829, 15.991], [3.164, 9.708, 23.807], [1.411, 2.059, 21.797], [4.914, 3.308, 23.38], [10.167, 9.707, 23.81], [10.162, 7.265, 23.763], [1.45, 10.43, 19.392], [10.164, 5.898, 22.288], [10.433, 3.057, 17.643], [1.413, 3.31, 23.383], [6.667, 0.644, 22.279], [3.164, 5.898, 22.287], [2.516, 1.832, 12.05], [8.427, 8.011, 18.942], [4.756, 6.1, 18.518], [7.335, 8.397, 15.362], [6.59, 6.87, 18.607], [4.788, 9.997, 19.421], [4.723, 4.43, 19.596], [6.664, 4.456, 23.808], [2.639, 10.236, 17.619], [7.996, 5.678, 14.196], [9.55, 4.265, 19.04], [5.11, 0.823, 17.877], [10.164, 4.455, 23.81], [3.016, 1.752, 17.382], [3.163, 4.456, 23.81], [6.358, 3.03, 19.426], [6.731, 1.158, 15.542], [2.91, 7.294, 14.649], [8.264, 1.83, 14.965], [4.468, 9.576, 15.52], [5.714, 8.667, 18.094], [7.093, 4.375, 13.289], [1.287, 9.683, 15.072], [10.04, 7.704, 18.142], [3.101, 8.561, 19.566], [5.582, 4.047, 14.156], [6.392, 4.848, 11.633], [9.419, 0.568, 14.7], [4.856, 3.683, 15.688], [6.095, 3.573, 16.875], [8.057, 2.836, 13.571], [10.163, 0.313, 20.262], [0.655, 0.779, 14.89], [2.564, 6.93, 19.055], [8.194, 6.84, 15.598], [1.224, 1.81, 18.659], [2.208, 5.579, 15.868], [1.076, 1.815, 16.233], [3.658, 3.219, 18.534]]}, "structure_after_r2SCAN": {"cell_angstrom": [10.5, 10.5, 29.0], "elements": "O Si O O O O Si O O O Si O O Si O O Si Si Si O O Si O O O Si Si O Si O O O Si O O Si Si O O Si O Si O Si O O O O Si Si O O Si O O Si O O Si O O O O O O O Si O O O Si O O O Hf O O O O O Hf O O Hf O O Hf O O O Hf O O O Hf O O O Hf O Hf O O O O O O O O O O O Hf O O Hf Hf Hf O O Hf O O Hf Hf Hf Hf Hf Hf Hf O O O Hf Hf Hf O O O O O O Hf O O O O Ge O O Ti O Ge O O O O Ge O O O Ge Ti Ti O Ti O O", "tags": "010010001011001101110100101100110100100110001000000100100001011101101111112212221112112212212112212111222112122222112122222121222111111121111212111111111111111111111111", "positions_angstrom": [[7.891, 5.193, 6.328], [9.27, 1.793, 10.408], [6.822, 0.282, 8.058], [1.609, 0.13, 8.009], [0.895, 4.06, 9.686], [0.536, 1.276, 5.887], [8.693, 3.921, 6.993], [8.406, 7.182, 8.03], [3.565, 9.452, 11.955], [0.491, 7.145, 7.922], [9.853, 4.474, 9.831], [7.763, 1.713, 9.876], [2.058, 3.404, 5.379], [9.74, 7.282, 8.968], [9.769, 6.089, 10.094], [7.054, 8.835, 9.892], [4.563, 2.6, 8.267], [2.463, 8.413, 11.336], [3.14, 6.131, 13.232], [9.379, 3.358, 10.972], [5.439, 8.671, 7.762], [9.969, 9.413, 11.107], [3.94, 5.146, 5.24], [1.858, 6.798, 5.649], [3.67, 2.976, 9.61], [4.308, 0.776, 5.938], [5.721, 5.959, 11.382], [1.012, 9.136, 11.491], [6.03, 9.64, 8.912], [7.02, 7.79, 5.856], [6.284, 9.753, 12.201], [4.639, 1.31, 12.074], [7.302, 1.797, 8.324], [9.828, 8.755, 9.625], [4.41, 7.724, 5.494], [0.564, 7.515, 6.326], [7.207, 8.611, 11.5], [9.622, 7.086, 5.698], [4.414, 2.258, 5.19], [2.467, 4.052, 10.13], [9.665, 0.509, 11.301], [1.221, 1.483, 8.811], [6.127, 2.892, 8.365], [3.434, 6.524, 5.976], [1.61, 1.263, 13.32], [3.928, 3.719, 7.312], [5.436, 10.142, 5.581], [4.317, 1.161, 7.53], [8.194, 6.815, 6.449], [3.628, 3.622, 5.724], [8.135, 2.38, 7.04], [2.3, 7.083, 12.233], [0.884, 2.815, 6.308], [3.536, 6.479, 7.586], [10.116, 1.614, 9.038], [1.424, 10.497, 6.387], [8.848, 4.271, 8.553], [2.868, 0.084, 5.65], [5.616, 8.594, 6.145], [2.82, 5.538, 9.816], [0.703, 9.109, 6.068], [6.596, 7.204, 11.942], [2.486, 3.736, 11.704], [4.969, 10.305, 9.931], [10.112, 3.799, 6.219], [1.846, 1.316, 10.27], [3.704, 6.687, 9.193], [1.507, 2.741, 7.824], [5.174, 6.408, 9.884], [8.766, 8.705, 11.958], [4.907, 10.32, 11.571], [3.008, 8.036, 9.83], [7.241, 10.175, 19.92], [8.077, 5.578, 16.84], [10.787, 0.29, 22.059], [9.039, 9.674, 21.772], [9.183, 1.51, 18.734], [7.287, 9.352, 23.584], [9.038, 6.95, 21.58], [9.035, 1.7, 21.573], [6.772, 9.312, 16.135], [9.256, 2.223, 16.222], [8.276, 10.098, 17.365], [5.536, 8.204, 23.161], [4.274, 1.89, 15.411], [4.478, 5.719, 12.41], [2.036, 8.206, 23.165], [2.035, 4.428, 21.775], [2.244, 4.988, 13.99], [5.536, 9.675, 21.769], [9.036, 2.951, 23.159], [3.724, 5.297, 19.95], [9.037, 4.425, 21.772], [2.848, 6.76, 17.141], [9.101, 9.796, 19.122], [3.788, 1.659, 23.528], [3.791, 6.91, 23.537], [10.45, 6.772, 16.261], [7.286, 5.539, 22.063], [4.252, 4.568, 15.865], [7.469, 1.583, 17.444], [7.434, 5.109, 19.922], [5.534, 4.427, 21.773], [7.283, 6.911, 23.532], [7.285, 1.659, 23.526], [0.998, 6.456, 19.096], [1.559, 4.047, 16.718], [5.532, 6.952, 21.577], [3.859, 0.249, 19.928], [5.534, 1.701, 21.572], [10.783, 1.658, 23.531], [2.036, 9.676, 21.772], [3.786, 0.29, 22.057], [2.033, 6.954, 21.582], [11.092, 9.006, 18.065], [8.736, 3.188, 19.921], [9.038, 8.204, 23.163], [3.259, 8.455, 15.898], [3.785, 9.352, 23.585], [2.033, 1.703, 21.575], [5.535, 2.951, 23.158], [10.788, 9.35, 23.588], [10.784, 6.908, 23.541], [2.05, 10.053, 19.237], [10.786, 5.541, 22.066], [10.922, 2.574, 17.475], [2.034, 2.954, 23.161], [7.288, 0.288, 22.057], [3.785, 5.542, 22.065], [2.752, 1.835, 11.922], [8.949, 7.681, 18.68], [5.534, 5.453, 18.094], [7.834, 7.871, 15.309], [7.2, 6.416, 18.352], [5.382, 9.632, 19.236], [5.312, 4.017, 19.343], [7.285, 4.1, 23.586], [3.206, 9.874, 17.46], [8.492, 5.271, 13.948], [10.148, 3.884, 18.863], [5.685, 0.405, 17.673], [10.786, 4.099, 23.588], [3.54, 1.377, 17.173], [3.784, 4.1, 23.588], [6.964, 2.701, 19.14], [7.24, 0.664, 15.319], [3.476, 6.934, 14.609], [8.733, 1.389, 14.714], [4.984, 9.14, 15.424], [6.237, 8.22, 17.98], [7.563, 4.02, 13.005], [1.886, 9.341, 14.848], [10.545, 7.339, 17.915], [3.504, 8.255, 19.436], [6.044, 3.73, 13.878], [6.748, 4.704, 11.453], [9.904, 0.119, 14.495], [5.33, 3.271, 15.398], [6.612, 3.103, 16.528], [8.444, 2.407, 13.347], [10.753, -0.054, 20.055], [1.129, 0.382, 14.708], [2.849, 6.632, 19.033], [8.786, 6.361, 15.41], [1.796, 1.438, 18.483], [2.62, 5.212, 15.798], [1.561, 1.373, 16.076], [4.229, 2.812, 18.324]]}, "run_times": ["melt and quench of 2 cells with the learned potential PET-MAD, 64 runs (168 atoms): 2,103 to 5,665 s each on 4 vCPUs (AMD EPYC, Intel Xeon).", "r²SCAN relaxation, 126 runs (168 atoms): 106 to 608 s each on 16 vCPUs (AMD EPYC, Intel Xeon).", "HSE06 single point, 4 runs (168 atoms): 455 to 755 s each on 16 vCPUs (AMD EPYC)."]}